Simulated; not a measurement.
{"formula": "Cd(H2PO2)2", "space_group": "C2/c", "property": "phonon spectrum", "method": {"name": "harmonic phonons by finite displacements in r²SCAN+rVV10", "program": "Our DFT code for the forces and phonopy 4.13 for the interpolation, with our own scripts for the force constants and sums", "known_error": "In our tests of r²SCAN, 11 of 136 crystals with a measured structure had an imaginary mode, and in 7 crystals whose lowest mode was at 20i to 73i cm⁻¹, VASP's lay within 9 cm⁻¹ of it."}, "notes": ["The force constants are from frozen waves at 6 distinct wavevectors, on a superlattice that is at least 10 Å across.", "The LO–TO splitting is from Born charges and ε∞ found by perturbation theory in our DFT code with r²SCAN.", "The zone's boundary is listed only where a wave doubles the cell.", "The dispersion's lines are in the reciprocal axes of the conventional cell, and run from Γ up to the wave that doubles the primitive cell. A point with * is interpolated, which is least sure for the lowest branches, and can make a real mode imaginary. At ζ = 0 the longitudinal modes have their shift for that direction.", "A negative frequency is an imaginary one.", "Wavevectors q are in the reciprocal axes of the conventional cell.", "The remaining notes are on the crystal's structure and ground state.", "The gap in r²SCAN+rVV10 is typically 20 to 30% too narrow, by our tests."], "caution": "Some of these results are doubtful; see the notes after them.", "values": {"has_imaginary_modes": true, "most_imaginary_frequency_cm-1": -20, "most_imaginary_at": "q = (1/2, 1/2, 0)", "highest_frequency_cm-1": 2442, "optical_frequencies_at_gamma_cm-1": [54, 69, 80, 91, 96, 101, 106, 115, 115, 127, 129, 138, 163, 170, 177, 180, 183, 207, 214, 222, 245, 252, 252, 281, 297, 303, 342, 444, 449, 456, 468, 798, 809, 810, 823, 920, 921, 921, 924, 1024, 1026, 1055, 1070, 1076, 1083, 1086, 1088, 1139, 1144, 1152, 1154, 1157, 1165, 1166, 1172, 2417, 2418, 2421, 2422, 2425, 2426, 2437, 2442], "frequencies_at_zone_boundary_cm-1": {"q = (1/2, 1/2, 0)": [-20, 56, 57, 76, 86, 89, 90, 92, 106, 119, 124, 125, 127, 136, 142, 149, 160, 173, 180, 192, 197, 212, 243, 248, 254, 254, 288, 290, 303, 343, 444, 448, 451, 473, 803, 804, 817, 817, 920, 921, 922, 922, 1022, 1042, 1045, 1061, 1080, 1081, 1085, 1095, 1141, 1142, 1150, 1153, 1171, 1172, 1183, 1253, 2418, 2419, 2419, 2419, 2426, 2426, 2440, 2440], "q = (1, 0, 0)": [22, 23, 39, 48, 66, 80, 91, 96, 100, 112, 113, 120, 125, 134, 150, 156, 162, 184, 192, 192, 199, 202, 225, 239, 249, 266, 284, 293, 303, 352, 448, 455, 457, 469, 801, 809, 810, 824, 920, 921, 921, 924, 1032, 1050, 1069, 1073, 1075, 1084, 1085, 1090, 1145, 1147, 1148, 1151, 1158, 1160, 1167, 1178, 2418, 2420, 2421, 2422, 2427, 2429, 2438, 2441], "q = (1/2, 1/2, 1/2)": [37, 39, 66, 68, 78, 88, 102, 105, 107, 109, 110, 114, 134, 138, 142, 153, 172, 182, 185, 190, 210, 211, 235, 241, 252, 253, 286, 300, 321, 333, 444, 447, 461, 463, 807, 807, 813, 814, 921, 921, 922, 922, 1028, 1034, 1049, 1054, 1081, 1083, 1090, 1091, 1142, 1145, 1145, 1148, 1168, 1170, 1208, 1210, 2418, 2418, 2420, 2421, 2427, 2427, 2440, 2440], "q = (0, 0, 1/2)": [37, 37, 53, 53, 70, 70, 98, 98, 113, 113, 114, 114, 131, 131, 164, 164, 179, 179, 189, 189, 209, 209, 231, 231, 250, 250, 282, 282, 342, 342, 453, 453, 460, 460, 809, 809, 817, 817, 921, 921, 922, 922, 1041, 1041, 1060, 1060, 1080, 1080, 1084, 1084, 1147, 1147, 1148, 1148, 1163, 1163, 1169, 1169, 2417, 2417, 2423, 2423, 2428, 2428, 2440, 2440], "q = (1, 0, 1/2)": [44, 44, 54, 54, 66, 66, 97, 97, 110, 110, 114, 114, 127, 127, 150, 150, 184, 184, 189, 189, 213, 213, 234, 234, 250, 250, 297, 297, 332, 332, 449, 449, 463, 463, 810, 810, 819, 819, 921, 921, 922, 922, 1030, 1030, 1068, 1068, 1082, 1082, 1083, 1083, 1143, 1143, 1152, 1152, 1160, 1160, 1171, 1171, 2418, 2418, 2423, 2423, 2426, 2426, 2440, 2440]}, "dispersion_cm-1": {"(ζ, 0, 0)": {"ζ = 0": [0, 0, 0, 54, 69, 80, 91, 96, 101, 106, 115, 115, 127, 129, 138, 164, 170, 177, 180, 186, 207, 214, 222, 252, 252, 261, 287, 297, 303, 342, 449, 455, 459, 468, 801, 809, 810, 823, 920, 921, 921, 924, 1026, 1055, 1069, 1073, 1076, 1083, 1086, 1088, 1144, 1147, 1152, 1154, 1157, 1165, 1166, 1172, 2417, 2420, 2421, 2422, 2426, 2429, 2437, 2442], "ζ = 1/2*": [13, 16, 34, 48, 68, 80, 90, 97, 100, 110, 114, 118, 126, 131, 140, 163, 167, 183, 183, 186, 203, 210, 223, 246, 251, 264, 285, 297, 301, 348, 449, 455, 458, 469, 801, 809, 810, 824, 920, 921, 922, 924, 1029, 1053, 1069, 1072, 1076, 1084, 1084, 1090, 1145, 1147, 1151, 1152, 1159, 1161, 1166, 1176, 2418, 2420, 2421, 2422, 2426, 2429, 2437, 2442], "ζ = 1": [22, 23, 39, 48, 66, 80, 91, 96, 100, 112, 113, 120, 125, 134, 150, 156, 162, 184, 192, 192, 199, 202, 225, 239, 249, 266, 284, 293, 303, 352, 448, 455, 457, 469, 801, 809, 810, 824, 920, 921, 921, 924, 1032, 1050, 1069, 1073, 1075, 1084, 1085, 1090, 1145, 1147, 1148, 1151, 1158, 1160, 1167, 1178, 2418, 2420, 2421, 2422, 2427, 2429, 2438, 2441]}, "(0, ζ, 0)": {"ζ = 0": [0, 0, 0, 54, 69, 80, 91, 96, 101, 108, 115, 115, 127, 137, 158, 163, 170, 177, 183, 184, 207, 214, 222, 245, 252, 258, 281, 297, 303, 347, 444, 449, 463, 468, 798, 809, 811, 823, 920, 921, 921, 924, 1024, 1030, 1055, 1070, 1076, 1083, 1086, 1093, 1139, 1145, 1152, 1154, 1157, 1165, 1166, 1257, 2417, 2417, 2422, 2422, 2425, 2427, 2437, 2442], "ζ = 1/2*": [-19, 57, 58, 75, 86, 86, 89, 97, 106, 119, 123, 126, 127, 138, 142, 145, 164, 169, 184, 188, 198, 212, 243, 247, 253, 254, 284, 298, 299, 343, 444, 448, 450, 473, 803, 804, 817, 818, 920, 921, 922, 923, 1025, 1034, 1053, 1059, 1080, 1081, 1086, 1094, 1141, 1143, 1150, 1153, 1170, 1172, 1183, 1253, 2419, 2419, 2419, 2420, 2426, 2426, 2440, 2440], "ζ = 1": [22, 23, 39, 48, 66, 80, 91, 96, 100, 112, 113, 120, 125, 134, 150, 156, 162, 184, 192, 192, 199, 202, 225, 239, 249, 266, 284, 293, 303, 352, 448, 455, 457, 469, 801, 809, 810, 824, 920, 921, 921, 924, 1032, 1050, 1069, 1073, 1075, 1084, 1085, 1090, 1145, 1147, 1148, 1151, 1158, 1160, 1167, 1178, 2418, 2420, 2421, 2422, 2427, 2429, 2438, 2441]}, "(0, 0, ζ)": {"ζ = 0": [0, 0, 0, 54, 69, 80, 91, 98, 106, 108, 115, 115, 127, 129, 138, 170, 177, 180, 183, 205, 207, 214, 222, 245, 252, 252, 297, 303, 304, 342, 449, 455, 456, 468, 809, 810, 810, 823, 920, 921, 921, 924, 1026, 1042, 1055, 1072, 1076, 1083, 1086, 1088, 1141, 1144, 1152, 1157, 1161, 1165, 1166, 1172, 2417, 2417, 2421, 2422, 2426, 2431, 2437, 2442], "ζ = 1/4*": [18, 25, 41, 53, 72, 77, 88, 100, 105, 109, 115, 122, 122, 136, 146, 170, 174, 185, 185, 197, 209, 215, 220, 242, 249, 253, 285, 293, 324, 346, 450, 455, 456, 465, 808, 810, 814, 821, 921, 921, 921, 924, 1032, 1042, 1056, 1069, 1079, 1081, 1084, 1087, 1143, 1145, 1151, 1152, 1163, 1164, 1167, 1171, 2417, 2417, 2422, 2423, 2427, 2430, 2439, 2441], "ζ = 1/2": [37, 37, 53, 53, 70, 70, 98, 98, 113, 113, 114, 114, 131, 131, 164, 164, 179, 179, 189, 189, 209, 209, 231, 231, 250, 250, 282, 282, 342, 342, 453, 453, 460, 460, 809, 809, 817, 817, 921, 921, 922, 922, 1041, 1041, 1060, 1060, 1080, 1080, 1084, 1084, 1147, 1147, 1148, 1148, 1163, 1163, 1169, 1169, 2417, 2417, 2423, 2423, 2428, 2428, 2440, 2440]}}, "density_of_states": {"bin_width_cm-1": 200, "percent_of_modes": [30, 15, 6, 0, 12, 23, 1, 0, 0, 0, 0, 0, 12], "percent_imaginary": 0.2}, "mean_frequency_cm-1": null, "zero_point_energy_meV_per_atom": null, "vibrational_entropy_J_per_K_mol_atoms": null, "isochoric_heat_capacity_J_per_K_mol_atoms": null}, "structure": {"cell": {"a": 15.118, "b": 5.468, "c": 6.397, "beta": 103.09}, "sites": [["Cd", "4e", 0, 0.1759, 0.25], ["H", "8f", 0.1706, 0.2114, 0.9423], ["H", "8f", 0.2215, 0.3005, 0.6512], ["P", "8f", 0.1427, 0.3095, 0.734], ["O", "8f", 0.0727, 0.1322, 0.6077], ["O", "8f", 0.1153, 0.4272, 0.246]], "relaxed_in": "r²SCAN+rVV10", "starting_structure": "a measured one from the Crystallography Open Database"}, "ground_state": {"method": "r²SCAN+rVV10", "program": "our DFT code", "energy_above_hull_meV_per_atom": 50, "magnetic_order": "none"}, "notes_on_the_results": {"notes": ["There are imaginary modes at 1 of the 6 wavevectors that were calculated. The lowest calculated mode is 20i cm⁻¹ at q = (1/2, 1/2, 0). It has 51% of its kinetic energy on Cd, 33% on O and 12% on P, and moves the atoms mostly along a. H moves furthest. So the crystal would probably distort at 0 K, unless zero-point motion prevents it. Heat can make such a structure stable, which harmonic phonons can't show.", "The optical frequencies at Γ are without the shift of the longitudinal modes, which takes none above the highest.", "The sums over the modes don't count as values, since they need every mode to be real. With every imaginary mode, which is 0.2% of all, taken as a real one of the same size, the sums over the zone give a mean frequency of 771 cm⁻¹, a zero-point energy of 143.4 meV per atom, and at 298 K an entropy of 17.4 and a heat capacity of 13.3 J/(K·mol of atoms). The lowest gap in the spectrum runs from 266 to 280 cm⁻¹."]}, "run_times": {"this_property": ["Our DFT code, r²SCAN+rVV10 single point (22 atoms, 48 k-points): 16 s on 4 vCPUs (AMD EPYC).", "Our DFT code, r²SCAN+rVV10 single point, 151 runs: from 6 s (22 atoms, 48 k-points) to 21 s (44 atoms, 24 k-points) on 16 vCPUs, summing to 30 min.", "Our DFT code, r²SCAN DFPT permittivity and Born charges with their ground state (22 atoms, 48 k-points, further k-points of its own for the field's response): 12 s on 16 vCPUs (AMD EPYC).", "phonopy, phonon spectrum and thermal properties from given force constants (22 atoms): 12 s on 4 vCPUs (AMD EPYC).", "phonopy, phonon density of states from given force constants (22 atoms): 5 s on 4 vCPUs (AMD EPYC).", "phonopy, phonon dispersion from given force constants (22 atoms): 2 s on 4 vCPUs (AMD EPYC).", "Together these used 8.1 vCPU-hours."]}}